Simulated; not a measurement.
{"formula": "RbTl2V3F12", "space_group": "R-3m", "property": "effective masses", "method": {"name": "r²SCAN+U without spin–orbit coupling or phonons, as the bare bands' conductivity masses, averaged over each edge's carriers at 300 K", "program": "The DFT code and BoltzTraP2 26.3.1"}, "notes": ["A carrier's mass is the harmonic mean over directions.", "The distance to the next band is the least at one k-point, among the states within 0.1 eV of the edge.", "A density-of-states mass is that of one band with both spins which would hold as many carriers.", "The moments are held in their order, which a real crystal may have lost at 300 K. Another order, even of nearly the same energy, can halve or double a heavy mass.", "Values are capped at 50 mₑ. A heavier mass is only rough, and the interpolation's noise can make it far too light.", "These masses can depend strongly on the U, and with the same U two codes differed by a quarter in one of our tests. Real carriers in such a crystal may hop as small polarons, which are left out.", "Coordinates of k are in the reciprocal axes of the conventional cell.", "The remaining notes are on the crystal's structure and ground state.", "In our tests on five chlorides and bromides, the gap in r²SCAN with a U was up to 1.5 eV too narrow. We have tested no fluoride, whose gap may be several eV too narrow.", "r²SCAN+U can choose the wrong magnetic order, or give one to a crystal that really has none."], "caution": "Some of these results are doubtful; see the notes after them.", "structure": {"cell": {"a": 7.507, "c": 17.93}, "sites": [["Rb", "3a", 0, 0, 0], ["Tl", "6c", 0, 0, 0.3733], ["V", "9d", 0.5, 0, 0.5], ["F", "18h", 0.1243, 0.8757, 0.1483], ["F", "18h", 0.1371, 0.8629, 0.7303]], "relaxed_in": "r²SCAN+U (U = 1 eV on V)", "starting_structure": "a calculated one from the Alexandria database"}, "values": {"electron_mass_mₑ": 8.7, "electron_masses_by_direction_mₑ": {"in the ab plane": 6.1, "along c": "over 50"}, "electron_density_of_states_mass_mₑ": 5.1, "effective_density_of_conduction_states_at_300_K_per_cm3": 2.9e+20, "conduction_bottom_at": "zone-boundary point k = (0, 0, 1.5)", "distance_to_the_next_conduction_band_of_its_spin_eV": 0.14, "distance_to_the_conduction_bottom_of_the_other_spin_eV": 1.32, "hole_mass_mₑ": 6.2, "hole_masses_by_direction_mₑ": {"in the ab plane": 4.2, "along c": "over 50"}, "hole_density_of_states_mass_mₑ": 5.0, "effective_density_of_valence_states_at_300_K_per_cm3": 2.8e+20, "valence_top_at": "near k = (0, 0, 0.74)", "distance_to_the_next_valence_band_of_its_spin_eV": 0.18, "distance_to_the_valence_top_of_the_other_spin_eV": 2.34}, "ground_state": {"method": "r²SCAN+U", "program": "dft", "energy_above_hull_meV_per_atom": 8, "magnetic_order": "ferromagnetic", "kind_of_order_is_decided_in_this_method": false}, "notes_on_the_results": {"notes": ["Electrons, whose edge lies at the zone-boundary point k = (0, 0, 1.5): 6.08 mₑ in the ab plane and 56 along c, with a harmonic mean of 8.65. Their density-of-states mass, that of one band with both spins which would hold as many carriers as all their valleys do, is 5.13 mₑ. At the edge's own wavevector, the next band of its spin lies 0.34 eV higher. Among the states within 0.1 eV of the edge, that vertical distance falls to about 0.14 eV. The other spin's edge lies about 1.32 eV higher.", "The valence band comes within 0.02 eV of its top at the zone-boundary point k = (0, 0, 1.5) too.", "Holes, whose edge lies at a point near k = (0, 0, 0.74): 4.23 mₑ in the ab plane and 100 along c, with a harmonic mean of 6.22. Their band comes within 0.02 eV of that edge at the zone-boundary point k = (0, 0, 1.5), where the gap counts as direct. Their density-of-states mass, that of one band with both spins which would hold as many carriers as all their valleys do, is 5.04 mₑ. At the edge's own wavevector, the next band of its spin lies 0.35 eV lower. Among the states within 0.1 eV of the edge, that vertical distance falls to about 0.18 eV. The other spin's edge lies about 2.34 eV lower.", "HSE06 puts a band edge in another valley, so the masses may differ from these.", "The gap of these bands, 1.34 eV, is well under HSE06's, 3.15, but HSE06 can overstate the gaps of such compounds, so either may be the nearer.", "The remaining notes are on the crystal's structure and ground state.", "The magnetic order is undecided, since the lowest states are too close to rank with confidence."], "on_the_method": {"known_error": "We have no test on magnets or on bands as narrow as its electrons' and holes', whose masses depend strongly on the functional and the U, and whose real carriers often hop as small polarons."}}, "run_times": {"this_property": ["r²SCAN+U single point with band energies, 5 runs (18 atoms, 196 k-points, spin-polarised): from 10 s (bands at 32 k-points) to 69 s (bands at 320 k-points) on 16 vCPUs, summing to 2.8 min.", "BoltzTraP2, band interpolation and Boltzmann transport (18 atoms, 7 bands, 151 irreducible k-points): 4 s on 4 vCPUs (AMD EPYC).", "Together these used 46 vCPU-minutes."]}}